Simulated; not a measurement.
{"material": "amorphous In₆₄Ga₂₃Hf₁₃ oxide", "nominal_atomic_percent": {"Ga": 8.97, "Hf": 5.07, "In": 24.95, "O": 61.01}, "how_its_cells_were_made": "The learned potential PET-MAD-S 1.6 cooled 6 melts of about 100 atoms (starting temperature 3300 to 3800 K) at 73 to 240 K/ps, with its pressure corrected to DFT's, to 45% of their starting temperature, and then to 300 K in a few ps. VASP, in r²SCAN+rVV10 without spin, then relaxed each glass's atoms and volume at 0 K. Springs kept the hot anions from pairing. So fast a quench leaves more disorder than a real glass has, and the composition may really crystallise or unmix.", "cell": "Number 6 of 6. One cell's values scatter about the glass's.", "atoms_in_the_cell": {"Ga": 9, "Hf": 5, "In": 25, "O": 61}, "structure": {"method": "A learned potential's quench, last relaxed in r²SCAN+rVV10 by our DFT code.", "cubic_cell_side_angstrom": 10.906, "positions_angstrom": {"Ga": [[1.99, 3.31, 3.27], [7.79, 0.57, 3.72], [10.56, 2.91, 0.89], [7.44, 9.89, 8.53], [10.36, 9.47, 7.26], [0.7, 9.49, 4.69], [9.43, 9.03, 2.23], [1.32, 5.3, 0.56], [6.63, 2.63, 9.67]], "Hf": [[6.39, 7.86, 0.29], [5.44, 3.04, 4.53], [1.6, 6.75, 8.33], [1.09, 4.29, 6.18], [4.62, 7.85, 8.49]], "In": [[4.22, 2.69, 7.64], [4.59, 5.2, 10.46], [10.83, 1.15, 3.42], [9.3, 5.78, 1.13], [5.42, 9.16, 3.44], [8.65, 0.2, 0.3], [0.76, 10.58, 10.33], [2.93, 0.65, 5.45], [5.21, 0.14, 10.79], [9.32, 3.82, 4.1], [9.89, 7.91, 9.78], [9.68, 4.32, 8.95], [2.7, 8.3, 0.3], [3.44, 7.49, 5.61], [7.33, 3.17, 1.57], [9.39, 6.94, 6.22], [0.67, 6.47, 3.41], [2.62, 2.66, 10.51], [3.73, 5.8, 2.58], [3.06, 0.6, 2.18], [6.71, 6.31, 3.47], [5.82, 10.54, 6.27], [8.44, 2.1, 6.69], [0.76, 1.34, 7.68], [6.73, 5.38, 6.83]], "O": [[6.64, 1.98, 3.26], [8.73, 8.7, 8.18], [10.36, 2.88, 7.17], [8.23, 7.13, 10.89], [4.82, 10.35, 1.94], [9.13, 1.26, 4.79], [4.01, 1.64, 0.66], [5.35, 1.48, 8.99], [7.56, 0.34, 7.31], [1.31, 2.17, 1.96], [8.23, 10.49, 2.24], [5.38, 4.62, 3.35], [9.07, 3.91, 0.09], [10.63, 10.01, 3.19], [6.92, 8.04, 2.3], [3.01, 4.47, 0.98], [9.8, 7.29, 2.61], [1.08, 10.59, 6.28], [7.61, 3.56, 5.36], [0.14, 4.81, 2.01], [8.07, 4.88, 2.64], [2.29, 2.52, 6.62], [0.81, 3.67, 10.5], [5.13, 6.79, 6.89], [2.86, 8.19, 7.55], [3.62, 3.91, 9.13], [10.37, 1.25, 0.04], [9.97, 8.9, 5.56], [1.99, 6.84, 1.64], [7.84, 3.15, 8.43], [10.87, 6.13, 10.36], [1.67, 7.95, 4.49], [4.61, 8.96, 10.42], [7.09, 9.83, 10.37], [2.04, 1.06, 9.26], [3.56, 2.36, 3.79], [7.58, 6.56, 5.28], [5.74, 9.42, 7.97], [3.11, 6.66, 9.74], [1.85, 0.14, 3.83], [0.55, 4.98, 7.98], [5.9, 6.7, 9.55], [9.41, 2.47, 2.38], [5.02, 6.6, 1.13], [10.38, 10.8, 8.52], [0.52, 2.98, 4.48], [5.24, 3.99, 6.34], [2.27, 5.0, 3.92], [4.13, 9.69, 5.23], [1.14, 8.52, 9.74], [6.19, 3.95, 10.89], [2.3, 5.85, 6.52], [7.07, 1.51, 0.23], [4.66, 7.23, 3.9], [10.5, 5.41, 5.1], [2.08, 10.15, 0.94], [8.58, 5.71, 7.74], [9.9, 9.39, 0.4], [10.88, 7.66, 7.64], [4.83, 1.43, 5.97], [6.86, 10.15, 4.57]]}}, "density": {"method": "The volume that VASP's r²SCAN+rVV10 gave after the learned potential's quench.", "known_error": "It was 4% from the measured density (root mean square) in 45 oxide glasses and dense films.", "g_per_cm3": 6.87}, "thermal_conductivity": {"method": "Calculated by the harmonic theory of Allen and Feldman, in r²SCAN+rVV10 without spin, by our plane-wave PAW DFT code. That relaxed the cell's atoms again at its volume, to 0.003 eV/Å, and found its force constants by perturbation theory, at 500 eV and Γ. They were interpolated to 4×4×4 wavevectors, with the long-ranged forces of the Born charges. A mode's diffusivity sums its couplings to the others by the heat flux, and we gave that sum's delta function a Gaussian's standard deviation of 1 meV, which is four spacings of the lower half of the modes. The modes have Bose–Einstein statistics, and the structure is frozen at every temperature. Anharmonicity, the long free paths of sound waves, any electrons' heat and a film's interfaces are left out.", "known_error": "It usually reads low, and it failed its check on films. For about 55 bulk oxide glasses at room temperature, it gave a median 0.8 of the measured value, and 0.65 to 1.1 for eight in ten. About a quarter of those were measured as diffusivities, which we multiplied by our own heat capacities. For 19 oxide and nitride films the median was 0.8 too, but that range was 0.5 to 1.6, and it predicted the changes between one laboratory's films no better than assuming none. In–Zn and In–Ga–Zn oxides read 0.45 to 0.75, and no oxide of Hf or Zr could be checked. Other temperatures are nearly unchecked, and the cold values can be much lower still, as Si₃N₄'s was at 100 K.", "at_300_k_w_per_m_k": 0.766, "along_x_y_and_z_at_300_k_w_per_m_k": [0.75, 0.774, 0.773], "by_temperature_w_per_m_k": {"100 K": 0.425, "150 K": 0.56, "200 K": 0.654, "250 K": 0.72, "300 K": 0.766, "400 K": 0.821, "500 K": 0.851, "600 K": 0.869}}, "dielectric_response": {"method": "Perturbation theory in r²SCAN+rVV10 by our DFT code, on a shifted 2×2×2 mesh, with the ions' part from the harmonic modes at Γ. One soft mode can dominate that part in a cell.", "known_error": "These weren't themselves checked against measurements. In 356 oxide cells both constants were a median 2% above those of a method in VASP, whose static constant erred by about 25% against measured oxides. That one was 1.6 to 1.8 times too high for five of nine films with much La or Zr, and only 0.4 to 0.6 of the four highest measured constants, those of Nb₂O₅, SrTa₂O₆, LaLuO₃ and a bismuth borate.", "electronic_dielectric_constant": 4.18, "static_dielectric_constant": 15.5, "mean_born_charges_e": {"Ga": 2.95, "Hf": 4.8, "In": 3.27, "O": -2.17}}, "notes_on_the_results": {"remarks": ["1 of the 6 melts showed Bragg peaks at first, and ended amorphous only when cooled again, faster."]}, "run_times": ["r²SCAN+rVV10 relaxation, perturbation theory with a field and Allen–Feldman sums in our DFT code (100 atoms): 670 s on 16 vCPUs (AMD EPYC)."]}